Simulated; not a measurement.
{"formula": "C13H9Cl2NO3S", "space_group": "P-1", "property": "orbital make-up of the electronic states", "method": {"name": "r²SCAN+rVV10, with Löwdin's projections of the states", "program": "our DFT code", "known_error": "In our tests on 61 crystals, our DFT code and VASP agreed within 0.05 eV on a centre and 1 point on a share nine times in ten, but another choice of orbitals often changes a share by 10 to 60% of itself, and typically moves a centre by 0.1 eV, or by 0.3 for an early metal's d and 0.7 for a metal's p."}, "notes": ["Our DFT code projects the states on free atoms' orbitals, made orthogonal by Löwdin's method, and our own script averages over energy, so counts and shares are approximate.", "A shell's centre is the mean energy of the middle 80% of its filled states, over all its element's atoms, and its marks are the means around their 10% and 90% points. Its count includes its share of the bonds, so a formally empty shell has one too.", "Energies are from the valence-band top, and states are counted down to −12 eV. A shell may have gaps between its marks, so its centre is a mean and needn't be a level. Weight in a distant band can pull a mark far out, and the centre too.", "The shares of the highest filled and the lowest empty state are means over any states that are degenerate with them. Those within 0.3 eV can differ, since a flatter band nearby can outweigh that state.", "The rest of the states lies in shells that aren't named, such as most elements' outer s, or in no orbital, as between the atoms.", "The remaining notes are on the crystal's structure and ground state.", "In a crystal of molecules, the gap in r²SCAN+rVV10 was typically 35 to 45% narrower than by G₀W₀ in our tests."], "caution": "Some of these results are doubtful; see the notes after them.", "structure": {"cell": {"a": 6.22, "b": 10.296, "c": 10.804, "alpha": 79.46, "beta": 73.33, "gamma": 84.61}, "sites": [["C", "2i", 0.0081, 0.1727, 0.0219], ["C", "2i", -0.008, 0.5173, 0.7349], ["C", "2i", 0.0032, 0.3947, 0.8319], ["C", "2i", 0.1538, 0.7018, 0.1429], ["C", "2i", 0.151, 0.8126, 0.0483], ["C", "2i", 0.1638, 0.2685, 0.9988], ["C", "2i", 0.16, 0.3791, 0.9039], ["C", "2i", 0.1678, 0.8939, 0.5946], ["C", "2i", 0.2347, 0.9888, 0.6504], ["C", "2i", 0.2961, 0.7767, 0.5803], ["C", "2i", 0.4265, 0.9611, 0.694], ["C", "2i", 0.447, 0.1568, 0.3182], ["C", "2i", 0.4889, 0.7504, 0.623], ["H", "2i", 0.0107, 0.0862, 0.0956], ["H", "2i", 0.0172, 0.9097, 0.5619], ["H", "2i", 0.1394, 0.0818, 0.6606], ["H", "2i", 0.2773, 0.688, 0.1979], ["H", "2i", 0.2733, 0.8874, 0.0286], ["H", "2i", 0.2857, 0.2604, 0.0543], ["H", "2i", 0.2969, 0.4569, 0.6133], ["H", "2i", 0.3, 0.1774, 0.2823], ["H", "2i", 0.4112, 0.341, 0.3875], ["O", "2i", 0.015, 0.7066, 0.4696], ["O", "2i", 0.1571, 0.3976, 0.2463], ["O", "2i", 0.4079, 0.6157, 0.4084], ["N", "2i", 0.1654, 0.5252, 0.6208], ["S", "2i", 0.2156, 0.6587, 0.5058], ["Cl", "2i", 0.3485, 0.501, 0.879], ["Cl", "2i", 0.5106, 0.0763, 0.7671]], "relaxed_in": "r²SCAN+rVV10", "starting_structure": "a measured one from the Crystallography Open Database"}, "values": {"filled_shells": {"C 2p": {"electrons_per_atom": 2.7, "centre_eV": -4.55, "lower_mark_eV": -9.2, "upper_mark_eV": -0.7}, "H 1s": {"electrons_per_atom": 0.7, "centre_eV": -5.75, "lower_mark_eV": -9.8, "upper_mark_eV": -3.0}, "O 2p": {"electrons_per_atom": 4.7, "centre_eV": -3.52, "lower_mark_eV": -6.9, "upper_mark_eV": -1.1}, "N 2p": {"electrons_per_atom": 3.7, "centre_eV": -5.25, "lower_mark_eV": -9.6, "upper_mark_eV": -1.3}, "S 3p": {"electrons_per_atom": 1.5, "centre_eV": -7.34, "lower_mark_eV": -10.3, "upper_mark_eV": -4.2}, "Cl 3p": {"electrons_per_atom": 5.0, "centre_eV": -2.76, "lower_mark_eV": -6.1, "upper_mark_eV": -0.7}}, "shares_within_0.3_eV_of_the_valence_band_top_percent": {"C 2p": 66, "Cl 3p": 28, "O 2p": 4, "the rest": 1}, "shares_within_0.3_eV_of_the_conduction_band_bottom_percent": {"C 2p": 75, "O 2p": 6, "S 3p": 5, "Cl 3p": 3, "N 2p": 1, "H 1s": 1, "the rest": 9}, "shares_of_the_highest_filled_state_percent": {"C 2p": 58, "Cl 3p": 32, "O 2p": 8, "the rest": 1}, "shares_of_the_lowest_empty_state_percent": {"C 2p": 73, "O 2p": 7, "S 3p": 7, "Cl 3p": 2, "N 2p": 1, "H 1s": 1, "the rest": 9}}, "ground_state": {"method": "r²SCAN+rVV10", "program": "our DFT code", "energy_above_hull_meV_per_atom": 297, "magnetic_order": "none"}, "notes_on_the_results": {"notes": ["What a shell has below the lowest energy that is counted, as in the 2s bands of N, O and F, is left out, so its count can be short. That limit may run through a band here, so the marks and centres of S 3p may depend on it.", "The remaining notes are on the crystal's structure and ground state.", "Its volume ends 6% smaller than in the measured structure from which it began. The calculation leaves out thermal and zero-point expansion."]}, "run_times": {"this_property": ["Our DFT code, r²SCAN+rVV10 single point with density of states (58 atoms, 45 k-points, 360-point k-mesh for the density of states): 2.3 min on 16 vCPUs (AMD EPYC)."]}}